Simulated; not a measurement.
{"formula": "CaVBr4", "space_group": "C2/m", "property": "one free layer's structure and bands, and the energy to peel it off the crystal", "method": {"name": "r²SCAN+U+rVV10 (U = 1 eV on V), with HSE06 for the gap that is marked so", "program": "dft", "known_error": "Layers with moments or a Hubbard U are all but untested against measurement, and in our tests of r²SCAN+rVV10 on others its exfoliation energies lay within the wide scatter of measurements for three crystals and 35% under the one measurement for a fourth, the gaps of 11 monolayers were on average a fifth narrower than tunnelling spectra give on a substrate (which itself narrows them), and the ionisation energies of three dichalcogenides were within 0.15 eV of the usual values on a substrate, so that with the narrow gaps their affinities came out 0.4 to 0.6 eV too large, while wide-gap BN's ionisation energy was 1.5 eV too small. Those tests were all without HSE06."}, "notes": ["The gap is called direct or indirect in the zone of the layer's magnetic cell.", "X lies along the layer's a, and Y along its b.", "Here k is in the reciprocal vectors of the layer's cell.", "The layer's gap and levels depend on the Hubbard U, and on the program: in our tests on three such layers, two programs' gaps differed by 0.03 to 0.5 eV.", "The layer's values leave out spin–orbit coupling.", "The free layer keeps the order of spins that it has within the crystal, and no other was tried.", "The shortest contact between the crystal's layers is Br–Br.", "The layer was relaxed with about 14 Å of vacuum between its images, keeping its symmetry, and wasn't tested for distortions or unstable vibrations. Its cell is converged to about 0.3% by its stress, with any steps made between relaxations in fixed cells.", "The space group and the ground state are the bulk crystal's, as are the sizes of the errors in the later notes, though their warnings about the method hold for the layer too.", "The remaining notes are on the crystal's structure and ground state.", "In our tests on five chlorides and bromides, the gap in r²SCAN with a U was up to 1.5 eV too narrow.", "r²SCAN+U+rVV10 can choose the wrong magnetic order, or give one to a crystal that really has none."], "caution": "Some of these results are doubtful; see the notes after them.", "structure": {"free_layer": {"layer_group_in_its_standard_setting": "p2/m11", "cell": {"a": 3.99, "b": 13.866, "gamma": 90.0}, "columns": ["element", "x", "y", "height_Å", "moment_within_its_sphere_μB"], "atoms": [["Ca", 0.0, 0.0, 0.0, 0.0], ["Ca", 0.0, 0.5, 0.0, 0.0], ["V", 0.5, 0.25, 0.0, -2.61], ["V", 0.5, 0.75, 0.0, 2.61], ["Br", 0.5, 0.0944, -1.573, 0.0], ["Br", 0.5, 0.5944, -1.573, 0.0], ["Br", 0.0, 0.3229, -1.498, 0.01], ["Br", 0.0, 0.8229, -1.498, -0.01], ["Br", 0.0, 0.1771, 1.498, 0.01], ["Br", 0.0, 0.6771, 1.498, -0.01], ["Br", 0.5, 0.4056, 1.573, 0.0], ["Br", 0.5, 0.9056, 1.573, 0.0]], "relaxed_in": "r²SCAN+U+rVV10 (U = 1 eV on V)"}, "bulk_crystal": {"cell": {"a": 14.314, "b": 3.99, "c": 6.933, "beta": 119.06}, "sites": [["Ca", "2a", 0, 0, 0], ["V", "2d", 0, 0.5, 0.5], ["Br", "4i", 0.1204, 0, 0.4749], ["Br", "4i", 0.3755, 0, 0.0638]], "relaxed_in": "r²SCAN+U+rVV10 (U = 1 eV on V)", "starting_structure": "a calculated one from the Alexandria database"}}, "values": {"exfoliation_energy_meV_per_Å2": 11.4, "exfoliation_energy_meV_per_atom": 53, "exfoliation_energy_from_a_better_stacking_meV_per_Å2": 11.7, "layer_band_gap_eV": 3.13, "layer_gap_is_direct": false, "layer_least_direct_gap_eV": 3.24, "layer_valence_top_at": "Y", "layer_conduction_bottom_at": "a point near k = (0.23, 0.49)", "layer_band_gap_hse06_eV": 4.17, "layer_ionisation_energy_eV": 6.13, "layer_electron_affinity_eV": 3.0, "layer_magnetic_order": "antiferromagnetic", "layer_thickness_between_outermost_nuclei_Å": 3.15, "layer_strain_when_freed_percent": 0.0, "layer_spacing_in_the_crystal_Å": 6.26, "shortest_contact_between_layers_Å": 3.82}, "ground_state": {"method": "r²SCAN+U+rVV10", "program": "dft", "energy_above_hull_meV_per_atom": 23, "magnetic_order": "antiferromagnetic", "kind_of_order_is_decided_in_this_method": false}, "notes_on_the_results": {"notes": ["By an estimate from runs of rigid layers, the crystal would gain 0.3 meV/Å² by sliding its layers to another stacking.", "Where the edges lie is less sure than the gap, since other valleys may come close.", "In HSE06, by the DFT code, at the same positions and without spin–orbit coupling, the layer's gap is 4.17 eV. The crystal's gap in HSE06 is 4.09 eV.", "The cell given is the layer's magnetic one, with 2 times the area of its chemical cell.", "The remaining notes are on the crystal's structure and ground state.", "The magnetic order is undecided, since the lowest states are too close to rank with confidence.", "The gap depends on the order: in r²SCAN+U+rVV10 and on the same k-points, another state, with a net moment of 3.0 μB per formula unit, has a gap that is 0.19 eV narrower."]}, "run_times": {"this_property": ["r²SCAN+U+rVV10 single point, 8 runs (12 atoms, 60 k-points, spin-polarised): 8 to 19 s each on 16 vCPUs, summing to 94 s.", "r²SCAN+U+rVV10 single point, 2 runs (12 atoms, 12 k-points, spin-polarised, cell with vacuum): 61 to 65 s each on 4 vCPUs (Intel Xeon).", "r²SCAN+U+rVV10 relaxation in a fixed cell, 3 runs (12 atoms, 12 k-points, spin-polarised, cell with vacuum, 4 steps): 22 to 38 s each on 16 vCPUs (Intel Xeon), summing to 83 s.", "r²SCAN+U+rVV10 single point with band energies, 3 runs (12 atoms, 12 k-points, spin-polarised, cell with vacuum): from 45 s (bands at 40 k-points) to 81 s (bands at 101 k-points) on 16 vCPUs (Intel Xeon), summing to 3.1 min.", "HSE06 single point with band energies (12 atoms, 6 k-points, bands at 6 k-points, spin-polarised, cell with vacuum): 58 s on 32 vCPUs (Intel Xeon).", "HSE06 single point with band energies (12 atoms, 25 k-points, bands at 9 k-points, spin-polarised): 58 s on 16 vCPUs (Intel Xeon).", "Together these used 2.5 vCPU-hours."]}}